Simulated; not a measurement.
{"formula": "V2FeRh", "space_group": "Pmma", "property": "magnetic ground state among collinear orders", "method": {"name": "r²SCAN", "program": "dft", "known_error": "On metals of V to Ni other than oxides and halides in our tests, it told rightly whether a magnet has a net moment or is an antiferromagnet in 82 of 96, made strong magnets' net moments 14% too large on average, and gave moments to 13 of 22 that have no magnetic order. Its competing phases and elements may have used any of our builds. Put on one zero, their energies agreed within 0.13 meV per atom in nine of ten, but about one magnetic run in fifty ended in another state."}, "notes": ["The moments are spins alone, and a site's is that within a sphere whose radius is about 0.4 of its atom's shortest bond.", "A label such as V1 counts that element's sites, in the structure's order.", "r²SCAN puts the magnetic metals Cr, Fe and Co too low in energy beside many of their compounds, so one that has been made can seem unstable, most of all where that element is among its competing phases.", "Plain r²SCAN's moments in the antiferromagnetic metals that we tested were about right where the measured ones are large, but 1 to 2 μB too high where those are about 2 μB or less. Plain r²SCAN also gives moments, small or large, to many metals that have no magnetic order."], "caution": "Some of these results are doubtful; see the notes after them.", "values": {"magnetic_order": "antiferromagnetic", "kind_of_order_is_decided_in_this_method": false, "net_moment_μB_per_formula_unit": 0.0, "site_moments_μB": {"V1": [1.45, -1.45], "V2": [1.2, -1.2], "Fe": [2.46, -2.46], "Rh": [0.06, -0.06]}, "list_of_orders": [{"order": "the ground state's order (spins opposed in all of the Fe–V2 pairs at 2.46 Å, all of the Fe–V1 pairs at 2.53 Å, all at 2.58 Å, all of the V2–V2 pairs at 3.33 Å and all of the V1–V2 pairs at 4.51 Å)", "energy_meV_per_magnetic_atom": -1.9}, {"order": "Fe opposed to V (spins opposed in all of the Fe–V2 pairs at 2.46 Å, all of the Fe–V1 pairs at 2.53 Å, all at 2.58 Å, none of the V2–V2 pairs at 3.33 Å and none of the V1–V2 pairs at 4.51 Å)", "energy_meV_per_magnetic_atom": 0}, {"order": "spins opposed in all of the Fe–V2 pairs at 2.46 Å, none of the Fe–V1 pairs at 2.53 Å, all at 2.58 Å, all of the V2–V2 pairs at 3.33 Å and all of the V1–V2 pairs at 4.51 Å (0.6 to 1.2 μB on V)", "energy_meV_per_magnetic_atom": 40}]}, "structure": {"cell": {"a": 4.296, "b": 2.875, "c": 8.595}, "sites": [["V", "2e", 0.25, 0, 0.1228], ["V", "2e", 0.25, 0, 0.6494], ["Fe", "2f", 0.25, 0.5, 0.8826], ["Rh", "2f", 0.25, 0.5, 0.3899]], "relaxed_in": "r²SCAN", "starting_structure": "a calculated one from the Alexandria database"}, "ground_state": {"method": "r²SCAN", "program": "dft", "energy_above_hull_meV_per_atom": 124}, "notes_on_the_results": {"notes": ["By their coarse meshes of k-points, the list's energies can be several meV off.", "The crystal's relaxation moved far from the starting structure.", "The magnetic order is undecided, since the lowest states are too close to rank with confidence. One of them has a net moment of 0.6 μB per formula unit, and the values are for another. Spins are opposed in all of the Fe–V2 pairs at 2.47 Å and in all of the Fe–V1 pairs at 2.52 Å.", "This is the lowest state found from 52 collinear starts. The list's distances and energies, per V or Fe atom, are from rougher runs with fewer k-points, on the structure relaxed from parallel spins. With the two compared states relaxed and with the full k-points, this state lies 2.4 meV per V or Fe atom below the state that parallel spins led to. Some spins of a parallel start turned over by themselves, so there is no relaxed parallel state to compare with. The list leaves out further states, from +41 up."]}}